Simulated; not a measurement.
{"formula": "C24H20N4", "space_group": "I-42m", "property": "orbital make-up of the electronic states", "method": {"name": "r²SCAN+rVV10, with Löwdin's projections of the states", "program": "our DFT code", "known_error": "In our tests on 61 crystals, our DFT code and VASP agreed within 0.05 eV on a centre and 1 point on a share nine times in ten, but another choice of orbitals often changes a share by 10 to 60% of itself, and typically moves a centre by 0.1 eV, or by 0.3 for an early metal's d and 0.7 for a metal's p."}, "notes": ["Our DFT code projects the states on free atoms' orbitals, made orthogonal by Löwdin's method, and our own script averages over energy, so counts and shares are approximate.", "A shell's centre is the mean energy of the middle 80% of its filled states, over all its element's atoms, and its marks are the means around their 10% and 90% points. Its count includes its share of the bonds, so a formally empty shell has one too.", "What a shell has below the lowest energy that is counted, as in the 2s bands of N, O and F, is left out, so its count can be short.", "Energies are from the valence-band top, and states are counted down to −12 eV. A shell may have gaps between its marks, so its centre is a mean and needn't be a level. Weight in a distant band can pull a mark far out, and the centre too.", "The shares of the highest filled and the lowest empty state are means over any states that are degenerate with them. Those within 0.3 eV can differ, since a flatter band nearby can outweigh that state.", "The rest of the states lies in shells that aren't named, such as most elements' outer s, or in no orbital, as between the atoms.", "The remaining notes are on the crystal's structure and ground state.", "In a crystal of molecules, the gap in r²SCAN+rVV10 was typically 35 to 45% narrower than by G₀W₀ in our tests."], "values": {"filled_shells": {"C 2p": {"electrons_per_atom": 2.8, "centre_eV": -5.34, "lower_mark_eV": -9.6, "upper_mark_eV": -1.6}, "H 1s": {"electrons_per_atom": 0.7, "centre_eV": -6.01, "lower_mark_eV": -9.9, "upper_mark_eV": -3.3}, "N 2p": {"electrons_per_atom": 3.4, "centre_eV": -4.07, "lower_mark_eV": -8.9, "upper_mark_eV": -0.2}}, "shares_within_0.3_eV_of_the_valence_band_top_percent": {"N 2p": 86, "C 2p": 8, "H 1s": 1, "the rest": 5}, "shares_within_0.3_eV_of_the_conduction_band_bottom_percent": {"C 2p": 94, "H 1s": 1, "the rest": 4}, "shares_of_the_highest_filled_state_percent": {"N 2p": 86, "C 2p": 9, "H 1s": 1, "the rest": 4}, "shares_of_the_lowest_empty_state_percent": {"C 2p": 93, "H 1s": 1, "the rest": 5}}, "structure": {"cell": {"a": 7.122, "c": 17.276}, "sites": [["C", "8f", 0.2462, 0, 0], ["C", "8i", 0.0699, 0.0699, 0.3963], ["C", "8i", 0.0707, 0.0707, 0.1159], ["C", "8i", 0.071, 0.071, 0.2561], ["C", "8i", 0.1391, 0.1391, 0.3278], ["C", "8i", 0.1393, 0.1393, 0.1846], ["H", "8i", 0.1223, 0.1223, 0.4511], ["H", "8i", 0.2469, 0.2469, 0.1835], ["H", "8i", 0.2469, 0.2469, 0.3273], ["H", "16j", 0.0722, 0.336, 0.9582], ["N", "8i", 0.1408, 0.1408, 0.0439]], "relaxed_in": "r²SCAN+rVV10", "starting_structure": "a measured one from the Crystallography Open Database"}, "ground_state": {"method": "r²SCAN+rVV10", "program": "our DFT code", "energy_above_hull_meV_per_atom": 202, "magnetic_order": "none"}, "run_times": {"this_property": ["Our DFT code, r²SCAN+rVV10 single point with density of states (48 atoms, 4×4×4 k-mesh, 9×9×9 k-mesh for the density of states): 80 s on 16 vCPUs (Intel Xeon)."]}}